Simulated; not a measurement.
{"formula": "Ti3GeO8", "space_group": "C222", "property": "point defect", "of": {"defect": "Ti vacancy", "site": ["Ti", "4k", 0.25, 0.25, 0.7498]}, "method": {"name": "r²SCAN supercell at one k-point, searched from several starting structures in PBEsol, corrected for its size, and set against HSE06's band edges", "program": "VASP 6.6.1, with our DFT code for the band edges and the permittivity, and pydefect 0.10.1 for the correction", "known_error": "This sort of defect wasn't checked systematically, but donors' levels deeper than 0.1 eV were 0.4 eV from measured ones on average, and anion vacancies' 0.6 eV; formation energies were 0.5 eV off for Schottky and Frenkel pairs, nearly all in halides, and a like calculation of neutral oxygen vacancies was 0.8 eV off."}, "notes": ["At a charge of −2 or above, the vacancy's holes can bond the anions around it in many ways. So further starting structures brought those anions together, or moved one towards the empty site. The most promising new structures, if any, were also relaxed in r²SCAN, and count where it finds them clearly lower. A still lower one isn't ruled out.", "The remaining notes are on the crystal's structure and ground state.", "The gap in r²SCAN is typically 20 to 30% too narrow, by our tests."], "caution": "Some of these results are doubtful; see the notes after them.", "values": {"host_band_gap_eV": 3.96, "stable_charges": null, "transition_levels": [{"charges": "+2/+1", "above_valence_band_eV": null, "below_conduction_band_eV": null}, {"charges": "+1/0", "above_valence_band_eV": 1.17, "below_conduction_band_eV": 2.79}, {"charges": "0/-4", "above_valence_band_eV": 1.78, "below_conduction_band_eV": 2.19}], "formation_energy_with_fermi_level_at_valence_band_top_eV": {"+4": 2.73, "+2": null, "+1": 4.8, "0": 5.97, "-1": 7.87, "-2": 10.29, "-3": 11.67, "-4": 13.08}, "formation_energy_with_fermi_level_in_mid_gap_eV": 5.15, "growth_for_these_energies": {"favours_the_defect": "most", "chemical_potentials_from_elements_at_0_K_eV": {"Ti": -7.78}, "in_equilibrium_with": ["the phases into which the crystal would decompose, in its place", "O₂ gas at 1000 K and 1 bar", "solid TiO₂ from the Materials Project"]}, "opposite_growth": {"chemical_potentials_from_elements_at_0_K_eV": {"Ti": -4.53}, "in_equilibrium_with": ["the phases into which the crystal would decompose, in its place", "elemental Ge", "solid GeO₂ from the Materials Project", "solid TiO₂ from the Materials Project"], "adds_to_formation_energy_eV": 3.25}, "unpaired_electrons": {"+2": 0, "+1": 1, "0": 2, "-4": 0}, "capture_of_a_carrier": {"charge_before": 0, "captures": "electron", "zero_phonon_line_eV": 2.06, "relaxation_energy_eV": 1.45, "mean_phonon_energy_meV": 88, "huang_rhys_factor": null, "classical_barrier_to_nonradiative_capture_eV": 0.06, "emission_peak_if_radiative_eV": null, "emission_width_at_300_K_eV": null}}, "structure": {"cell": {"a": 5.296, "b": 9.565, "c": 5.297}, "sites": [["Ti", "2a", 0, 0, 0], ["Ti", "4k", 0.25, 0.25, 0.7498], ["Ge", "2c", 0.5, 0, 0.5], ["O", "4g", 0, 0.2047, 0], ["O", "4h", 0, 0.301, 0.5], ["O", "8l", 0.2472, 0.4593, 0.7456]], "relaxed_in": "r²SCAN", "starting_structure": "a calculated one from the Alexandria database"}, "ground_state": {"method": "r²SCAN", "program": "our DFT code", "energy_above_hull_meV_per_atom": 30, "magnetic_order": "none"}, "notes_on_the_results": {"notes": ["Charges from +4 to −4 were calculated, in a supercell of 72 atoms whose images lie 9.6 Å apart. There, at one mean-value k-point, away from Γ, VASP relaxed 81 defect structures with PBEsol, and then, with r²SCAN, the best at each charge that the defect held. A relaxation stops, often at its first step in the second functional, once it is predicted to gain under 4 meV more in the first or 8 meV in the second, and that gain is counted. One that runs out of steps may have up to 50 meV left. The size correction (after Kumagai and Oba) uses a static permittivity of 21 to 34 by axis. Of two sites it is on the one that is lowest at a charge of −4, by 0.70 eV in PBEsol. Its other charges were started only there, and on another site its levels may differ.", "Aligned by the mean electrostatic potential, HSE06's valence-band top lies 0.69 eV below r²SCAN's, and its conduction-band bottom 0.50 eV above r²SCAN's, whose gap is 2.77 eV with the supercell's settings. Unless it is said below, a deep level stays put while those edges move, so its depth changes by that edge's shift.", "The level (0/−4) takes more than one electron at once (negative U), and there the charge −1 lies 0.12 eV higher, −2 lies 0.77 eV higher and −3 lies 0.37 eV higher.", "At a charge of −4, its 6 nearest O (at first 1.92 to 2.00 Å away) move by up to 0.4 Å outwards. At a charge of 0, with two unpaired electrons and 89% of the atoms' spin on two O, its 6 nearest O (at first 1.92 to 2.00 Å away) move by up to 0.2 Å outwards and 0.5 Å inwards, and two O have formed a bond of 1.22 Å. At a charge of +1, with one unpaired electron and 82% of the atoms' spin on two O, one O atom nearby moves 1.3 Å, and then has 2 O at 1.27 to 1.45 Å, while one other O atom moves 0.6 Å. At a charge of +3, with one unpaired electron and 70% of the atoms' spin on four O, one O atom nearby moves 1.3 Å towards the site, and then has 2 O at 1.27 to 1.49 Å, while one other O atom moves 0.7 Å. At a charge of +4, one O atom nearby moves 1.8 Å, and then has 1 O at 1.45 Å, while 3 other O atoms move 1.1 Å, and 6 atoms have between them formed 3 O–O bonds of 1.30 to 1.45 Å.", "These energies put the crystal 30 meV per atom above its competing phases of other formulas, which is within the functional's error, so it is taken as level with them, which narrows the chemical potentials' range or fixes them.", "At a charge of 0 the defect can capture an electron from the conduction-band bottom, which frees 2.06 eV. The atoms then move, by 3.8 amu^½ Å in mass-weighted distance, and give 1.45 eV to phonons, so the emission peaks at 0.61 eV. Of that relaxation, 0.31 eV is the correction for the cell's size, mostly for the ions' polarisation beyond it. The motion and its forces are only those within the cell. By the forces that set off that motion, the phonons' mean energy is 88 meV, and so the Huang–Rhys factor is 17. That makes the band 0.84 eV wide at half its height in the cold, and 0.87 eV at 300 K. The two states' parabolas cross 0.06 eV up, which is the classical barrier to capture without light. Any error in HSE06's gap passes into these energies. This capture is at the level (0/−1), 1.90 eV above the valence-band top and 2.06 eV below the conduction-band bottom. That isn't among the levels above, since the state at a charge of −1 misses being stable by 0.12 eV where it comes nearest. In that state, with one unpaired electron and 90% of the atoms' spin on two O, one O atom nearby moves 1.2 Å, and then has 1 O at 1.31 Å. Stiff modes rule the phonons' mean energy, and far softer ones the atoms' motion, so that Huang–Rhys factor can't be trusted. By these energies so much of what the capture frees goes to phonons that it would hardly give light, so its peak and width are only for information. In our tests in GaN, this method's emission peaks were 0.15 to 0.9 eV too low.", "At a charge of +3, but for the move of the valence-band top to HSE06's, holes are bound hardly more deeply than in the perfect crystal, if at all, and may lie on the host. So that charge isn't counted. The closed shell at a charge of +2 came out unstable beside a stable open one, from whose structure it wasn't started. So a lower form or spin of it may have been missed, and its energy and levels aren't settled. Whether a charge more positive than +2 is stable isn't known, since that turns on an energy that this method can't give.", "These numbers aren't settled, and are only for information. The charges that came out stable are +4, +3, +1, 0 and −4. With the Fermi level at the valence-band top, the formation energy came out at 3.26 eV at a charge of +3 and 4.39 eV at +2. Counted from the valence-band top, the runs put the level (+4/+3) at 0.53 eV and the level (+3/+1) at 0.77 eV.", "O₂ is taken as no richer than at 1000 K and 1 bar, and all else is at 0 K. With the Fermi level less than 0.69 eV below the conduction-band bottom its energy is below zero, so it would form until it had pushed the Fermi level back.", "The size correction reaches 1.8 eV, so the energy at a charge of −4 is less sure. Its structure at a charge of +2 isn't described here, and may differ by bonds that are broken or made. Each charge's spin was chosen at a k-point that splits degenerate levels, and in PBEsol unless another came close there, so a higher one may be the true one. Only the nearest neighbours are listed, so longer bonds may be left out. In such a compound of Ti, HSE06's gap may be too wide as well as too narrow, and the levels' depths err with it. The edges' error also passes into the formation energies of charged states, and of those with a shallow or localised carrier."]}, "run_times": {"this_property": ["Our DFT code, r²SCAN single point (12 atoms, 72 k-points): 13 s on 4 vCPUs (Intel Xeon Platinum 8259CL).", "Our DFT code, HSE06 single point with band energies (12 atoms, 90 k-points, bands at 4 k-points): 68 s on 16 vCPUs (AMD EPYC).", "Our DFT code, r²SCAN single point with band energies (12 atoms, 162 k-points, bands at 4 k-points): 10 s on 4 vCPUs (AMD EPYC 9R45).", "Our DFT code, r²SCAN DFPT Γ-point phonons, permittivity and Born charges with their ground state (12 atoms, 5×5×5 k-mesh, further k-points of its own for the field's response): 3.0 min on 4 vCPUs (Intel Xeon Platinum 8488C).", "pydefect, finite-size charge corrections, 79 runs: 2 to 4 s each on 4 vCPUs, summing to 3.0 min.", "Its runs, timed or not, include those on the perfect crystal, and any on an element, but not those behind its hull of competing phases."]}}